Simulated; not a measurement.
{"formula": "Cs3Pb2I3Br4", "space_group": "Immm", "property": "relaxed structure and formation energy", "method": {"name": "r²SCAN+rVV10", "program": "dft"}, "notes": ["A learned potential took the relaxation's first steps, and DFT finished it. No distortion of lower symmetry was looked for, except any that an order of spins or orbitals brings, so the crystal may be unstable against one.", "The values with spin–orbit coupling rest on a further run, with no atom moved. All the others leave it out. In our tests on four compounds of Pb, formation energies lay 0.12 eV per atom below measured enthalpies on average without the coupling, and 0.03 below with it.", "The hull is built from a list of measured and predicted phases of these elements, in the same method. Most of those were relaxed by a learned potential and then loosely by DFT, which in a few left the potential's cell as it was.", "Without spin–orbit coupling, which lowers free atoms of Tl, Pb, Bi and Po, the cohesive energy is too high.", "A label such as Cs1 counts that element's sites, in the structure's order.", "The formation energy is relative to bcc Cs, fcc Pb, solid I₂ and solid Br₂.", "Our list of phases has no other structure of this formula, so none was compared.", "Without spin–orbit coupling, the gap in r²SCAN+rVV10 of a halide of Tl or Pb is typically about 10% too narrow.", "With spin–orbit coupling a gap in r²SCAN+rVV10 is usually too narrow, so it needn't be nearer the real one than the gap without."], "structure": {"cell": {"a": 5.888, "b": 6.234, "c": 30.391}, "sites": [["Cs", "2a", 0, 0, 0], ["Cs", "4i", 0, 0, 0.1817], ["Pb", "4i", 0, 0, 0.3931], ["I", "2c", 0.5, 0.5, 0], ["I", "4j", 0.5, 0, 0.0957], ["Br", "4i", 0, 0, 0.2973], ["Br", "4j", 0.5, 0, 0.3939]], "relaxed_in": "r²SCAN+rVV10", "before_relaxation": {"source": "a calculated one from the Alexandria database", "space_group": "Immm", "cell": {"a": 6.005, "b": 6.367, "c": 30.975}, "sites": [["Cs", "2a", 0, 0, 0], ["Cs", "4i", 0, 0, 0.1829], ["Pb", "4i", 0, 0, 0.3931], ["I", "2c", 0.5, 0.5, 0], ["I", "4j", 0.5, 0, 0.0972], ["Br", "4i", 0, 0, 0.2982], ["Br", "4j", 0.5, 0, 0.3918]]}}, "values": {"formation_energy_eV_per_atom": -1.41, "energy_above_hull_meV_per_atom": 54, "cohesive_energy_eV_per_atom": 2.98, "band_gap_eV": 2.13, "gap_is_direct": true, "least_direct_gap_eV": 2.13, "density_g_per_cm3": 4.51, "volume_Å3_per_atom": 46.48, "magnetic_order": "none", "formation_energy_with_spin_orbit_eV_per_atom": -1.363, "band_gap_with_spin_orbit_eV": 1.22, "least_direct_gap_with_spin_orbit_eV": 1.22, "dimensions_of_bonding": 3, "is_polar": false, "nearest_neighbours_Å": {"Pb–Br": 2.91, "Pb–I": 3.14, "Cs–Br": 3.51, "Cs–I": 3.94}, "neighbours": {"Cs1": "8 I (4 at 4.14 and 4 at 4.29 Å) and 4 Br at 4.49 Å [CsI₈Br₄ cuboctahedron]", "Cs2": "7 Br (1 at 3.51, 2 at 3.87 and 4 at 4.33 Å) and 2 I at 3.94 Å", "Pb": "3 Br (1 at 2.91 and 2 at 2.94 Å) and 3 I (2 at 3.14 and 1 at 3.25 Å) [PbBr₃I₃ octahedron, angles 84 to 96°]", "I1 and I2": "2 Pb at 3.14 to 3.25 Å (168 to 180° apart) and 4 Cs at 3.94 to 4.29 Å", "Br1": "1 Pb at 2.91 Å and 5 Cs (1 at 3.51 and 4 at 4.33 Å)", "Br2": "2 Pb at 2.94 Å (179° apart) and 4 Cs (2 at 3.87 and 2 at 4.49 Å)"}, "lowest_mixture_of_other_formulas": [{"formula": "CsPbI3", "space_group": "Pnma", "share_of_atoms": 0.417, "formation_energy_eV_per_atom": -1.196, "structure_is_from": "the Materials Project"}, {"formula": "Cs4PbBr6", "space_group": "R-3c", "share_of_atoms": 0.306, "formation_energy_eV_per_atom": -1.802, "structure_is_from": "the Materials Project"}, {"formula": "CsPbBr3", "space_group": "Pnma", "share_of_atoms": 0.278, "formation_energy_eV_per_atom": -1.491, "structure_is_from": "the Materials Project"}], "energy_above_that_mixture_meV_per_atom": 54}, "notes_on_the_results": {"notes": ["Through its 3 I and 3 Br, Pb shares corners with 5 Pb (Pb–Br/I–Pb 168 to 180°). That count leaves out Cs.", "No moments survive from a start with parallel spins.", "The band gap is direct, at the zone-boundary point k = (0.5, 0.5, 0). Here k is in the reciprocal axes of the conventional cell."], "on_the_method": {"known_error": "On compounds with a large volume per atom in our tests, it missed measured formation enthalpies by 0.06 eV per atom and volumes by 1.7% on average. Its competing phases and elements may have used any of our builds. Put on one zero, their energies agreed within 0.13 meV per atom in nine of ten, but about one magnetic run in fifty ended in another state."}}, "run_times": {"relaxation_and_ground_state": ["The learned potential PET-MAD, first guess at the structure, which DFT may not use (12 atoms): 10 s on 4 vCPUs (AMD EPYC).", "r²SCAN+rVV10 single point, 2 runs (12 atoms): 17 s (24 k-points) and 28 s (25 k-points, spin-polarised) on 4 vCPUs (Intel Xeon).", "r²SCAN+rVV10 relaxation, 2 runs (12 atoms): 14 s (25 k-points, 7 steps) and 16 s (80 k-points, 3 steps) on 16 vCPUs (Intel Xeon).", "r²SCAN+rVV10 single point with band energies (12 atoms, 25 k-points, bands at 42 k-points): 6 s on 16 vCPUs (AMD EPYC).", "r²SCAN+rVV10 single point with band energies (12 atoms, 25 k-points, bands at 10 k-points): 25 s on 4 vCPUs (Intel Xeon).", "r²SCAN+rVV10+SOC single point with band energies, 2 runs (12 atoms, 24 k-points): 12 s (with a search for the band edges over many further k-points) and 31 s (bands at 10 k-points) on 16 vCPUs.", "Together these used 26 vCPU-minutes."]}}